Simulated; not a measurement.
{"formula": "TlFe2S3", "space_group": "P2_1/m", "property": "Bader charges", "method": {"name": "r²SCAN, with Bader's analysis of the density", "program": "our DFT code", "known_error": "In our tests on over 100 crystals, our DFT code's and VASP's mean charges of an element differed by 0.01 e in the median, and by about 0.3 e at most, in perchlorates, where our DFT code's match a calculation with all the electrons."}, "notes": ["A Bader charge is not an oxidation state: in a salt it's usually smaller, and in an alloy it also counts how the atoms share the space.", "Our own script averages the atoms' charges, and gives any maximum of the density on a bond between two like atoms of a non-metal or metalloid to those atoms.", "The values leave out spin–orbit coupling.", "The remaining notes are on the crystal's structure and ground state.", "r²SCAN can choose the wrong magnetic order, or give one to a crystal that really has none."], "caution": "The crystal's structure or ground state is in some doubt; see the notes after the results.", "values": {"mean_charges_e": {"Tl": 0.7, "Fe": 0.99, "S": -0.9}, "mean_basin_volumes_Å3": {"Tl": 31.5, "Fe": 11.4, "S": 28.0}}, "structure": {"cell": {"a": 7.185, "b": 5.47, "c": 7.228, "beta": 102.86}, "sites": [["Tl", "2e", 0.1711, 0.25, 0.3473], ["Fe", "4f", 0.364, 0.5001, 0.8424], ["S", "2e", 0.1162, 0.25, 0.7911], ["S", "2e", 0.6298, 0.25, 0.8993], ["S", "2e", 0.6311, 0.25, 0.3967]], "relaxed_in": "r²SCAN", "starting_structure": "a measured one from the Crystallography Open Database"}, "ground_state": {"method": "r²SCAN", "program": "our DFT code", "energy_above_hull_meV_per_atom": 0, "magnetic_order": "antiferromagnetic"}, "notes_on_the_results": {"notes": ["The remaining notes are on the crystal's structure and ground state.", "The crystal's relaxation began in space group Cmcm with 12 atoms in the primitive cell, and didn't keep that symmetry.", "Without a U, the gap in r²SCAN of a compound with moments on an open d shell can be several times too narrow."]}, "run_times": {"this_property": ["Our DFT code, r²SCAN single point with Bader charges (24 atoms, 80 k-points, spin-polarised): 35 s on 16 vCPUs (AMD EPYC)."]}}